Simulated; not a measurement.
{"material": "amorphous SiO₂/largely crystalline HfO₂ with an oxide layer of 75% Ge and 25% Sc", "family": "dipole layers between amorphous silica and largely crystalline hafnia", "design": {"dopant": "Ge", "codopant": "Sc", "share": 25}, "added_cations_1e14_per_cm2": {"Ge": 5.44, "Sc": 1.81}, "method": "Learned potentials made this structure. NEP89 quenched the two films, and PET-MAD relaxed them, and then, with every mass set to 25 u, melted the middle of the stack at 5000 K, held it at 3200 K for 4.5 ps, cooled it to 1400 K in 9 ps and then to 100 K, and relaxed it. r²SCAN at 500 eV (PAW, Γ point, dipole correction) then relaxed it for up to 12 steps, towards 0.12 eV/Å. Atoms tagged 0 stayed where the potentials put them, and those tagged 2 moved as one body. The undoped stacks' and crystalline oxides' values were calculated beforehand in the DFT code, with the same PAW files. A threshold shift is the vacuum step of a blank, which is the same stack with a layer of HfO₂, less this stack's.", "check_against_measurements": "This method missed its check: for six elements, differences between mean shifts were 0.32 V off, where 0.25 was allowed and predicting no change gives 0.44. That supports a large change's direction, and not its size. The other quantities are unchecked. No measured shift was compared for Ge. Measured with Sc alone, in other stacks: −0.05 V for a whole film of its oxide, with fixed charge taken out (Adachi et al., ECS Transactions 11(4), 157, 2007).", "limits": "There is no silicon channel, gate metal or fixed charge, and the layer was put at the interface by hand. The potentials have no explicit long-range electrostatics. PET-MAD's energies favour large dipoles more than r²SCAN's do, so it probably exaggerates differences between layers. The slab's free faces can set its gap. The melt's height is fixed by an assumed volume for each oxide, which the added thickness mostly repeats.", "note": "This is one small glass. Its step scatters from glass to glass by 0.6 to 1.2 V, depending on the layer, so only the mean of many is a prediction. A state's shares are as the DFT code divides it among the atoms, and another division would give other shares.", "zero_of_the_shifts": "The blank only adds HfO₂ to HfO₂, which should shift nothing, yet its vacuum step lies 0.26 ± 0.05 V from that of the stack with no layer, for an unknown cause. So the zero of these shifts is unsure by about that much, and those from the blank were mostly more negative than the measured ones. This layer's mean shift is negative from the blank and positive from the stack with no layer, so the calculation doesn't show which way it moves a threshold.", "threshold_shift_of_all_cells_V": {"mean": -0.176, "standard_error": 0.079, "cells": 125, "mean_from_the_stack_with_no_layer": 0.093}, "r2SCAN": {"vacuum_step_hafnia_less_silica_eV": -0.361, "slab_gap_eV": 3.745, "highest_filled_state_shares": {"O": 0.94, "Si": 0.0, "Hf": 0.06, "Ge": 0.0, "Sc": 0.0}, "lowest_empty_state_shares": {"O": 0.26, "Si": 0.02, "Hf": 0.14, "Ge": 0.02, "Sc": 0.56}, "threshold_shift_V": -1.183, "largest_force_left_eV_per_angstrom": 0.103, "dopants": {"Ge": {"effective_coordination_number": 4.21, "oxygen_bond_angstrom": 1.78, "share_of_its_oxygens_on_Si": 0.23, "share_of_its_oxygens_on_Hf": 0.68}, "Sc": {"effective_coordination_number": 4.03, "oxygen_bond_angstrom": 2.018, "share_of_its_oxygens_on_Si": 0.33, "share_of_its_oxygens_on_Hf": 0.78}}, "Si_O_Si_bridges": 40, "oxygens_on_one_Si": 16, "O_O_bonds": 0}, "structure_from_the_learned_potentials": {"cell_angstrom": [10.5, 10.5, 29.0], "elements": "O Si Si Si O O O Si O O O O O O O Si O O Si Si O O Si O O Si O O Si O Si O Si O Si O O O Si O O O O O Si Si O O O Si O O O O Si O O Si O O O O O Si O Si O Si Si Si O O O O O Hf O Hf O O Hf Hf Hf Hf Hf O O O Hf O O O O Hf O Hf O O O O O O O O O O O O O Hf O Hf Hf O Hf Hf O O O O Hf Hf O O O Hf O O Hf O Hf Hf Hf O O O Hf O O O O Hf O O Ge O O Ge O O O O O Ge O O Ge Sc O O Sc Ge Ge O O O O", "tags": "11101010011010101100010010001110100001111110111101101010100001010011101011112111111121212122222122121222122212212221111121112221112222112212212111111111111111111111111", "positions_angstrom": [[1.492, 0.367, 12.571], [6.518, 8.777, 10.531], [1.484, 10.166, 11.119], [6.634, 8.382, 7.485], [5.474, 1.668, 12.809], [3.826, 2.789, 8.799], [0.773, 10.206, 17.098], [9.465, 2.589, 8.252], [0.504, 2.255, 7.788], [7.784, 7.929, 11.274], [1.657, 7.212, 10.104], [0.215, 10.23, 7.746], [5.081, 9.796, 13.716], [9.564, 5.928, 6.065], [5.204, 7.855, 10.702], [0.152, 10.073, 6.11], [10.219, 3.561, 11.986], [5.513, 3.417, 10.949], [8.408, 1.641, 5.816], [4.251, 2.934, 7.26], [5.741, 6.997, 7.486], [2.893, 9.414, 10.961], [5.97, 5.375, 7.407], [7.142, 5.053, 6.344], [6.665, 5.654, 11.382], [5.689, 0.572, 6.078], [8.088, 7.968, 6.941], [10.138, 7.206, 8.375], [9.1, 2.494, 11.48], [8.549, 6.523, 15.959], [5.73, 4.866, 10.306], [8.391, 1.663, 7.45], [3.01, 4.184, 9.412], [6.766, 9.087, 8.927], [2.854, 0.858, 6.123], [1.548, 0.157, 5.451], [4.211, 0.313, 5.408], [2.003, 3.652, 10.565], [0.838, 6.25, 9.086], [5.625, 4.189, 13.496], [4.122, 5.289, 10.007], [7.493, 0.388, 13.74], [1.949, 5.162, 8.491], [4.683, 4.481, 6.96], [0.113, 0.736, 13.313], [8.471, 10.383, 14.94], [6.627, 7.122, 13.698], [9.165, 2.436, 9.847], [3.076, 2.492, 6.198], [6.106, 3.079, 12.42], [10.427, 5.44, 10.222], [6.43, 4.784, 8.843], [6.4, 10.14, 11.395], [9.149, 4.119, 7.856], [7.391, 6.75, 12.37], [2.651, 0.53, 7.733], [1.262, 0.794, 9.957], [9.586, 7.378, 6.842], [9.504, 0.503, 5.417], [8.792, 3.213, 5.417], [6.974, 1.133, 5.227], [1.49, 2.774, 16.828], [6.045, 9.573, 6.572], [2.859, 3.675, 16.792], [5.433, 1.809, 7.114], [8.686, 4.574, 6.362], [7.713, 2.985, 12.15], [6.141, 0.204, 12.903], [0.814, 4.472, 11.305], [1.196, 0.878, 8.367], [8.983, 6.335, 12.937], [10.424, 8.464, 5.945], [8.447, 2.591, 20.164], [3.127, 0.553, 18.322], [1.35, 2.649, 19.934], [0.157, 7.317, 11.733], [10.181, 1.266, 21.958], [3.363, 4.107, 19.635], [4.858, 7.903, 20.126], [3.504, 6.224, 13.935], [5.144, 1.305, 18.276], [10.217, 4.044, 19.563], [10.297, 9.095, 19.692], [6.541, 8.838, 19.51], [6.681, 5.045, 23.346], [1.537, 5.173, 19.885], [4.932, 8.997, 23.711], [4.923, 2.598, 20.123], [4.932, 7.629, 22.241], [5.611, 5.701, 15.891], [3.176, 3.795, 21.761], [6.681, 6.513, 21.952], [10.184, 3.794, 21.764], [10.18, 5.044, 23.349], [3.179, 1.265, 21.955], [10.029, 2.668, 15.865], [4.928, 3.748, 23.711], [1.433, 8.994, 23.712], [0.415, 1.958, 14.302], [10.18, 6.513, 21.956], [7.128, 0.21, 18.595], [1.433, 3.747, 23.723], [1.43, 0.936, 23.773], [8.431, 0.94, 23.772], [1.442, 10.321, 19.986], [8.427, 6.192, 23.77], [6.688, 3.792, 21.763], [4.932, 0.938, 23.765], [5.004, 5.143, 19.588], [4.931, 2.379, 22.24], [6.688, 9.042, 21.758], [1.19, 1.171, 18.466], [1.43, 7.628, 22.238], [1.43, 6.19, 23.77], [8.431, 7.631, 22.238], [1.449, 6.567, 18.374], [3.459, 3.838, 15.311], [10.376, 5.293, 17.968], [9.735, 2.603, 18.003], [1.469, 7.789, 20.12], [10.181, 10.291, 23.344], [3.245, 9.356, 19.662], [5.218, 0.866, 16.326], [8.317, 5.125, 19.485], [3.182, 6.514, 21.956], [6.683, 10.294, 23.342], [10.183, 9.043, 21.757], [9.686, 0.402, 19.083], [6.626, 4.024, 19.704], [8.449, 8.092, 20.065], [1.43, 2.381, 22.247], [8.433, 2.383, 22.245], [3.18, 10.29, 23.342], [8.436, 3.748, 23.722], [9.561, 1.101, 12.107], [0.199, 9.143, 11.102], [3.18, 5.043, 23.347], [6.684, 1.265, 21.953], [8.776, 1.138, 15.96], [4.932, 6.19, 23.773], [8.434, 8.997, 23.714], [6.603, 7.506, 15.808], [3.18, 9.042, 21.756], [2.716, 8.327, 17.973], [4.629, 5.006, 14.689], [5.038, 10.293, 19.638], [2.847, 10.057, 15.324], [4.602, 10.042, 15.396], [7.796, 9.131, 15.621], [6.858, 2.673, 18.19], [1.454, 7.887, 13.124], [4.964, 8.541, 16.168], [2.705, 5.094, 17.608], [9.333, 5.637, 14.694], [6.938, 7.605, 17.913], [10.314, 7.828, 18.141], [1.847, 6.684, 14.367], [3.373, 7.625, 11.269], [0.587, 5.492, 14.735], [1.385, 5.635, 12.229], [8.721, 6.629, 18.108], [8.323, 1.531, 18.665], [2.009, 9.142, 16.53], [9.899, 10.042, 14.171], [1.616, 7.505, 15.928], [3.862, 3.0, 17.892], [8.892, 3.998, 14.969]]}, "structure_after_r2SCAN": {"cell_angstrom": [10.5, 10.5, 29.0], "elements": "O Si Si Si O O O Si O O O O O O O Si O O Si Si O O Si O O Si O O Si O Si O Si O Si O O O Si O O O O O Si Si O O O Si O O O O Si O O Si O O O O O Si O Si O Si Si Si O O O O O Hf O Hf O O Hf Hf Hf Hf Hf O O O Hf O O O O Hf O Hf O O O O O O O O O O O O O Hf O Hf Hf O Hf Hf O O O O Hf Hf O O O Hf O O Hf O Hf Hf Hf O O O Hf O O O O Hf O O Ge O O Ge O O O O O Ge O O Ge Sc O O Sc Ge Ge O O O O", "tags": "11101010011010101100010010001110100001111110111101101010100001010011101011112111111121212122222122121222122212212221111121112221112222112212212111111111111111111111111", "positions_angstrom": [[1.355, 0.226, 12.554], [6.533, 8.732, 10.514], [1.416, 10.111, 11.07], [6.634, 8.382, 7.485], [5.361, 1.547, 12.692], [3.826, 2.789, 8.799], [0.672, 9.817, 16.847], [9.465, 2.589, 8.252], [0.504, 2.255, 7.788], [7.803, 7.833, 11.2], [1.64, 7.114, 10.151], [0.215, 10.23, 7.746], [4.96, 9.613, 13.47], [9.564, 5.928, 6.065], [5.205, 7.842, 10.727], [0.152, 10.073, 6.11], [10.153, 3.426, 11.938], [5.488, 3.308, 10.832], [8.408, 1.641, 5.816], [4.251, 2.934, 7.26], [5.741, 6.997, 7.486], [2.838, 9.384, 10.911], [5.97, 5.375, 7.407], [7.142, 5.053, 6.344], [6.632, 5.566, 11.325], [5.689, 0.572, 6.078], [8.088, 7.968, 6.941], [10.138, 7.206, 8.375], [9.025, 2.368, 11.435], [8.444, 6.336, 15.773], [5.689, 4.791, 10.278], [8.391, 1.663, 7.45], [2.982, 4.16, 9.409], [6.766, 9.087, 8.927], [2.854, 0.858, 6.123], [1.548, 0.157, 5.451], [4.211, 0.313, 5.408], [1.966, 3.621, 10.549], [0.831, 6.207, 9.077], [5.563, 4.082, 13.341], [4.095, 5.242, 10.009], [7.328, 0.326, 13.79], [1.936, 5.128, 8.465], [4.683, 4.481, 6.96], [-0.06, 0.558, 13.241], [8.328, 10.238, 14.937], [6.552, 7.046, 13.579], [9.131, 2.387, 9.812], [3.076, 2.492, 6.198], [6.03, 2.941, 12.314], [10.394, 5.366, 10.178], [6.43, 4.784, 8.843], [6.493, 10.104, 11.351], [9.149, 4.119, 7.856], [7.352, 6.66, 12.287], [2.651, 0.53, 7.733], [1.244, 0.795, 9.955], [9.586, 7.378, 6.842], [9.504, 0.503, 5.417], [8.792, 3.213, 5.417], [6.974, 1.133, 5.227], [1.419, 2.48, 16.57], [6.045, 9.573, 6.572], [2.79, 3.362, 16.526], [5.433, 1.809, 7.114], [8.686, 4.574, 6.362], [7.637, 2.849, 12.08], [6.064, 0.107, 12.836], [0.724, 4.37, 11.275], [1.196, 0.878, 8.367], [8.914, 6.196, 12.829], [10.424, 8.464, 5.945], [8.321, 2.171, 19.869], [3.036, 0.188, 18.028], [1.302, 2.274, 19.665], [0.03, 7.292, 11.632], [10.101, 0.862, 21.667], [3.283, 3.748, 19.366], [4.77, 7.535, 19.837], [3.401, 6.021, 13.685], [5.044, 0.951, 18.025], [10.153, 3.69, 19.322], [10.21, 8.732, 19.404], [6.439, 8.51, 19.289], [6.601, 4.641, 23.055], [1.438, 4.811, 19.596], [4.852, 8.593, 23.42], [4.852, 2.212, 19.822], [4.852, 7.225, 21.949], [5.468, 5.517, 15.726], [3.097, 3.391, 21.47], [6.601, 6.109, 21.661], [10.104, 3.39, 21.472], [10.1, 4.64, 23.058], [3.099, 0.862, 21.664], [9.919, 2.593, 15.767], [4.848, 3.344, 23.42], [1.354, 8.59, 23.421], [0.182, 1.808, 14.196], [10.1, 6.11, 21.665], [6.992, -0.134, 18.331], [1.353, 3.343, 23.432], [1.35, 0.532, 23.482], [8.351, 0.536, 23.481], [1.348, 9.959, 19.703], [8.347, 5.788, 23.479], [6.608, 3.388, 21.472], [4.852, 0.534, 23.474], [4.935, 4.757, 19.339], [4.852, 1.975, 21.948], [6.608, 8.638, 21.466], [1.102, 0.804, 18.192], [1.35, 7.224, 21.947], [1.35, 5.786, 23.479], [8.352, 7.227, 21.947], [1.35, 6.208, 18.072], [3.344, 3.614, 15.033], [10.267, 4.904, 17.648], [9.724, 2.273, 17.83], [1.389, 7.417, 19.826], [10.101, 9.887, 23.052], [3.143, 8.977, 19.378], [5.061, 0.633, 16.034], [8.256, 4.745, 19.263], [3.103, 6.11, 21.665], [6.603, 9.89, 23.051], [10.103, 8.639, 21.465], [9.572, 0.015, 18.764], [6.561, 3.635, 19.426], [8.376, 7.714, 19.778], [1.35, 1.977, 21.956], [8.353, 1.979, 21.954], [3.1, 9.886, 23.051], [8.356, 3.344, 23.431], [9.436, 0.936, 11.998], [0.134, 9.092, 10.958], [3.1, 4.639, 23.056], [6.605, 0.861, 21.662], [8.688, 0.967, 15.984], [4.853, 5.787, 23.482], [8.354, 8.593, 23.422], [6.494, 7.306, 15.685], [3.1, 8.638, 21.464], [2.623, 7.956, 17.678], [4.508, 4.835, 14.51], [4.921, 9.934, 19.387], [2.694, 9.694, 15.026], [4.436, 9.797, 15.153], [7.658, 8.972, 15.586], [6.787, 2.33, 17.868], [1.323, 7.75, 13.023], [4.84, 8.328, 15.956], [2.643, 4.771, 17.344], [9.187, 5.399, 14.538], [6.821, 7.254, 17.722], [10.218, 7.452, 17.87], [1.676, 6.31, 14.069], [3.373, 7.649, 11.353], [0.427, 5.122, 14.599], [1.233, 5.521, 12.248], [8.612, 6.285, 17.922], [8.236, 1.16, 18.303], [1.889, 8.754, 16.244], [9.707, 9.874, 14.083], [1.491, 7.114, 15.665], [3.795, 2.668, 17.604], [8.652, 3.791, 14.828]]}, "run_times": ["melt and quench of 2 cells with the learned potential PET-MAD, 64 runs (167 atoms): 2,068 to 11,118 s each on 4 vCPUs (AMD EPYC, Intel Xeon).", "r²SCAN relaxation, 128 runs (167 atoms): 99 to 1,210 s each on 16 vCPUs (AMD EPYC, Intel Xeon).", "HSE06 single point, 4 runs (167 atoms): 429 to 736 s each on 16 vCPUs (AMD EPYC)."]}